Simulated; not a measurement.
{"formula": "Na2Ti3O7", "space_group": "P2_1/m", "property": "relaxed structure and ground state", "method": {"name": "vdW-DF3-opt2", "program": "VASP 6.6.1", "in_general": "The crystal is relaxed with density functional theory in VASP, a plane-wave PAW code, using vdW-DF3-opt2, a nonlocal van der Waals functional, with spin. DFT starts from a learned potential's guess (PET-MAD or PET-OMat) where that lies near the starting structure, and from the starting structure too where the guess goes far. A few collinear magnetic orders are tried wherever a moment survives, and the relaxation keeps the starting symmetry unless such an order lowers it. All this is at 0 K, for perfectly ordered crystals, without zero-point energy, spin–orbit coupling or a Hubbard U. VASP gives the energies, forces and stresses, and our own optimiser moves the atoms and the cell, with the stress corrected for the finite cutoff."}, "values": {"volume_Å3_per_atom": 12.09, "density_g_per_cm3": 3.45, "formation_energy_eV_per_atom": -2.96, "band_gap_eV": 3.11, "least_direct_gap_eV": 3.13, "magnetic_order": "none"}, "structure": {"cell": {"a": 8.555, "b": 3.792, "c": 9.137, "beta": 101.79}, "sites": [["Na", "2e", -0.0013, 0.25, 0.1584], ["Na", "2e", 0.1825, 0.25, 0.5859], ["Ti", "2e", 0.5303, 0.25, 0.2798], ["Ti", "2e", 0.6475, 0.25, 0.9855], ["Ti", "2e", 0.7498, 0.25, 0.6769], ["O", "2e", 0.3024, 0.25, 0.3161], ["O", "2e", 0.4145, 0.25, 0.0431], ["O", "2e", 0.5153, 0.25, 0.7541], ["O", "2e", 0.6478, 0.25, 0.4636], ["O", "2e", 0.7194, 0.25, 0.1888], ["O", "2e", 0.8265, 0.25, 0.9094], ["O", "2e", 0.9451, 0.25, 0.6526]], "relaxed_in": "vdW-DF3-opt2", "starting_structure": "a measured one from the Crystallography Open Database", "before_relaxation": {"space_group": "P2_1/m", "cell": {"a": 8.571, "b": 3.804, "c": 9.135, "beta": 101.57}, "sites": [["Na", "2e", 0.008, 0.25, 0.154], ["Na", "2e", 0.182, 0.25, 0.595], ["Ti", "2e", 0.5278, 0.25, 0.2806], ["Ti", "2e", 0.642, 0.25, 0.9811], ["Ti", "2e", 0.7467, 0.25, 0.673], ["O", "2e", 0.291, 0.25, 0.313], ["O", "2e", 0.405, 0.25, 0.031], ["O", "2e", 0.497, 0.25, 0.745], ["O", "2e", 0.64, 0.25, 0.473], ["O", "2e", 0.721, 0.25, 0.195], ["O", "2e", 0.814, 0.25, 0.885], ["O", "2e", 0.938, 0.25, 0.645]]}}, "measured": ["Measured at an unlisted temperature: a = 8.571 Å, b = 3.804 Å, c = 9.135 Å and β = 101.57° (Andersson and Wadsley, Acta Crystallographica 14, 1245, 1961; COD 2310331). The relaxed volume is 0.6% smaller. In the measured cell, the relaxed fractional coordinates put every atom within 0.23 Å of its measured place."], "notes_on_the_results": {"notes": ["Relaxed Na₂Ti₃O₇: space group P2_1/m, 24 atoms in the primitive cell, 12.09 Å³ per atom, 3.45 g/cm³", "Neighbours: Na1 has 7 O at 2.44 to 2.70 Å. Na2 has 9 O (3 at 2.24 to 2.48 and 6 at 2.80 to 2.95 Å). Ti1 and Ti2 have 6 O at 1.77 to 2.19 Å [TiO₆ octahedron, uneven bonds, angles 78 to 105°]. Ti3 has 6 O (1 at 1.73 and 5 at 1.95 to 2.26 Å) [TiO₆ octahedron, uneven bonds, angles 76 to 104°]. O1 has 3 Ti (2 at 1.95 and 1 at 2.04 Å) and 2 Na at 2.70 and 2.86 Å. O2 has 4 Ti (2 at 1.97, 1 at 2.16 and 1 at 2.19 Å). O3 has 4 Ti (2 at 1.95, 1 at 2.18 and 1 at 2.26 Å, the nearest two 153° apart). O4 has 2 Ti at 1.77 and 1.97 Å (172° apart) and 2 Na at 2.48 Å. O5 has 2 Ti at 1.83 and 1.96 Å (107° apart) and 3 Na (1 at 2.46 and 2 at 2.80 Å). O6 has 2 Ti at 1.81 and 2.09 Å (106° apart) and 3 Na (1 at 2.44 and 2 at 2.57 Å). O7 has 1 Ti at 1.73 Å and 5 Na (1 at 2.24, 2 at 2.54 and 2 at 2.93 Å). The shortest Na–Ti distance is 3.03 Å, Ti–Ti 3.06 Å and Na–Na 3.46 Å.", "DFT ends in this structure both from the starting structure and from a learned potential's guess.", "Formation energy: −2.960 eV per atom, from bcc Na (space group Im-3m), ω-Ti (space group P6/mmm; vdW-DF3-opt2 puts this form 12 meV per atom lower than hcp Ti) and O₂ molecules.", "Magnetism: no moments survive from a start with parallel spins.", "Band gap (vdW-DF3-opt2): 3.11 eV, indirect, from Γ to the zone-boundary point k = (0, 0, 0.5). The least direct gap is 3.13 eV, at Γ. Here k is in the reciprocal axes of the conventional cell."]}, "run_times": {"this_calculation": ["The learned potential PET-MAD, first guess at the structure, which DFT may not use (24 atoms): 17 s on 4 vCPUs (Intel Xeon).", "VASP, vdW-DF3-opt2 single point, 3 runs (24 atoms): from 78 s (16 k-points, spin-polarised, light settings) to 3.1 min (72 k-points) on 32 vCPUs (AMD EPYC), summing to 6.0 min.", "The learned potential PET-OMat, finite-difference Hessian to precondition DFT's relaxation, 2 runs (24 atoms): 10 to 14 s each on 4 vCPUs (AMD EPYC).", "VASP, vdW-DF3-opt2 relaxation, 2 runs (24 atoms): 3.4 min (16 k-points, 3 steps) and 7.6 min (12 k-points, 9 steps) on 32 vCPUs (AMD EPYC).", "VASP, vdW-DF3-opt2 single point with band energies (24 atoms, 36 k-points, bands at 129 k-points): 6.3 min on 32 vCPUs (AMD EPYC).", "Together these used 12 vCPU-hours."]}}